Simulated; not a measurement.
{"formula": "Sc4RuCu", "space_group": "P4/mmm", "property": "optical response and colour of a metal", "method": {"name": "r²SCAN", "program": "dft", "known_error": "In our tests on 21 metals, its reflectance near 633 nm missed the measured one by 4 percentage points in the median, but by 19 to 28 in copper, TiN and AuAl₂, and in an earlier test by 38 in VN."}, "notes": ["The spectrum is that of independent particles, without local fields or spin–orbit coupling. The free electrons' damping isn't calculated, but taken as 0.1 eV. The transitions between bands are smeared by 0.1 eV, and their lifetimes, which would smooth peaks and dips, are left out.", "A reflectance is a flat surface's at normal incidence, and the colour is that of its mirror reflection in daylight. They and ε are means over polarisations. The film is free-standing and has that mean ε, and the sunlight is AM1.5G. The sphere is far smaller than the wavelength, and a value for a range is a mean over photon energy. The dip is the lowest clear local minimum from 390 to 750 nm, and its place is only rough.", "The lowest plasmon is taken as the first energy at which ε₁ rises through zero with an ε₂ under 2, or under 5 if that zero is sharp. The strongest peak of energy loss can lie far higher. Over 8 eV ε₁ often grazes zero, so the plasmon can be many eV wide, and another zero could have counted. Its energy hasn't been tested against measurement."], "values": {"unscreened_plasma_energy_of_free_electrons_eV": 2.88, "least_unscreened_plasma_energy_over_polarisations_eV": 2.76, "polarisation_of_plasmon_and_onset": "along c", "lowest_plasmon_eV": 12.76, "interband_onset_eV": null, "reflectance_percent": {"450 nm": 39, "550 nm": 42, "633 nm": 53, "650 nm": 55}, "permittivity_at_633_nm": {"ε1": -2.6, "ε2": 13}, "dip_in_reflectance": {"wavelength_nm": 410, "reflectance_percent": 37}, "interband_ε2": {"0.5 eV": 65, "0.75 eV": 54, "1 eV": 30, "1.25 eV": 27, "1.5 eV": 21, "2 eV": 13, "3 eV": 10, "5 eV": 7.9}, "plasmonic_quality_−ε1/ε2_at_633_nm": 0.2, "colour_CIELAB": {"L*": 72, "a*": 6, "b*": 6, "C*": 9}, "sunlight_absorbed_by_an_opaque_piece_percent": 45, "daylight_through_a_10_nm_film_percent": 38, "width_of_hyperbolic_range_eV": 0.0, "absorption_of_a_small_sphere_in_water_um2_per_um3": {"400 to 700 nm": 21, "700 to 1350 nm": 5.5}, "mean_interband_ε2_from_800_to_2500_nm": 39}, "structure": {"cell": {"a": 3.22, "c": 11.561}, "sites": [["Sc", "2g", 0, 0, 0.362], ["Sc", "2h", 0.5, 0.5, 0.1315], ["Ru", "1a", 0, 0, 0], ["Cu", "1d", 0.5, 0.5, 0.5]], "relaxed_in": "r²SCAN", "starting_structure": "a calculated one from the Alexandria database"}, "ground_state": {"method": "r²SCAN", "program": "dft", "energy_above_hull_meV_per_atom": 46, "magnetic_order": "none"}, "notes_on_the_results": {"notes": ["The free electrons' plasma energy is 2.88 eV (2.8 across c and 3.1 along c). The plasmon is given for light polarised along c, where the crystal conducts best. That polarisation's ε₁ first rises through zero at 0.32 eV, but with an ε₂ of 111 that is too damped to count as a plasmon. The lowest zero that is sharp, or has little loss, is the plasmon at 12.76 eV.", "Up to 8 eV, the mean ε₂ of the transitions between bands has local peaks of 70 at 0.6 eV, 13 at 4.2 eV and 5.3 at 7.2 eV. For light polarised along c, the ε₂ of the transitions between bands is already over 1 at 0.3 eV, the lowest energy that is looked at, so no onset is given. A clear window, in which it stays under 1 just above the plasmon, is looked for only where the plasmon lies under 5 eV.", "At 633 nm, depending on the polarisation, it reflects 52% across c and 55% along c, a contrast of 3 points.", "The absorption of a small sphere of it in water has no strong, clear peak between 0.5 and 5 eV, but rises to 66 μm² per μm³ by 5 eV. The sphere's plasmon needs ε₁ near −3.5 and a small ε₂.", "From 0.62 eV to 1.44 eV, ε₁ is negative for one polarisation and positive for another, and that is the widest of several such stretches. But to count as hyperbolic it has to be larger in size than ε₂ in both, and no such range is 0.05 eV wide. Within that stretch it comes nearest at 1.16 eV, where ε is 13 + 27i across c and −32 + 24i along c."]}, "run_times": {"this_property": ["r²SCAN single point with independent-particle optics (6 atoms, 484 k-points, 242-point k-mesh for the optics, 100 bands, k·p interpolation between the k-points): 55 s on 4 vCPUs (AMD EPYC)."]}}